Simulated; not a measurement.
{"formula": "KLiSn2Cl6", "space_group": "P1", "property": "refractive index and optical absorption", "method": {"name": "r²SCAN+rVV10 by independent particles, moved to HSE06's gap, without excitons, local fields, phonons or spin–orbit coupling", "program": "dft", "known_error": "In our tests on 54 crystals with direct gaps over 1.2 eV, it missed the refractive index measured below the gap by 3% on average, while Abbe numbers were about a quarter too high, and absorption near the edge was often only half the measured."}, "notes": ["The onsets share the error of HSE06's gap. In our tests on 31 oxides and halides of Zn, Cd, Ga, In, Ge, Sn or Sb, HSE06's gap was nearly always narrower than the measured one, by 0.55 eV on average.", "If this is a halide perovskite, its gap with the coupling is far too narrow: in our tests by 0.5 eV with germanium, and in static cubic cells by 1.1 to 2.1 with tin and 1.5 with lead.", "Coordinates of k are in the reciprocal axes of the conventional cell.", "The remaining notes are on the crystal's structure and ground state.", "The gap of a halide in r²SCAN+rVV10 is typically 25 to 35% too narrow, by our tests."], "caution": "The crystal's structure or ground state is in some doubt; see the notes after the results.", "structure": {"cell": {"a": 6.697, "b": 6.743, "c": 7.599, "alpha": 70.29, "beta": 71.36, "gamma": 64.98}, "sites": [["K", "1a", 0, 0, 0], ["Li", "1a", 0.5147, 0.4331, 0.5368], ["Sn", "1a", 0.1615, 0.2982, 0.2966], ["Sn", "1a", 0.7052, 0.8227, 0.6962], ["Cl", "1a", 0.2423, 0.6229, 0.3212], ["Cl", "1a", 0.4202, 0.1577, 0.8458], ["Cl", "1a", 0.3637, 0.7529, 0.6885], ["Cl", "1a", 0.6789, 0.1064, 0.373], ["Cl", "1a", 0.8434, 0.5844, 0.1308], ["Cl", "1a", 0.8862, 0.322, 0.6199]], "relaxed_in": "r²SCAN+rVV10", "starting_structure": "a calculated one from the Alexandria database"}, "values": {"refractive_index_at_long_wavelengths": 1.85, "electronic_permittivity": 3.44, "refractive_index_at_589_nm": 1.91, "refractive_index_at_589_nm_by_polarisation": {"at 49° from a": 1.89, "at 37° from b": 1.91, "at 29° from c": 1.93}, "birefringence_at_long_wavelengths": 0.029, "birefringence_at_589_nm": 0.036, "abbe_number": 21, "onset_of_direct_absorption_at_1_per_μm_eV": 4.19, "onset_above_band_gap_eV": 0.22, "onset_of_direct_absorption_at_10_per_μm_eV": 4.57, "direct_absorption_at_589_nm_per_μm": 0, "efficiency_of_an_ideal_solar_cell_0.5_μm_thick_by_direct_absorption_percent": 0.0}, "ground_state": {"method": "r²SCAN+rVV10", "program": "dft", "energy_above_hull_meV_per_atom": 51, "magnetic_order": "none"}, "notes_on_the_results": {"notes": ["Every transition is moved up by 0.56 eV, which makes the least direct gap 3.97 eV, as in HSE06. That is also its band gap.", "The transition across r²SCAN+rVV10's least direct gap, at the zone-boundary point k = (0.5, 0.5, 0), is weak: its Kane energy 2|p|²/m is 0.22 eV, as a mean over polarisations. The first transition at that point whose mean Kane energy is 1 eV or more lies 0.50 eV higher.", "Some polarisation reaches 1 per μm at 4.08 eV, and at 4.46 eV all of them do, a spread of 0.38 eV. The first polarisation lies at 25° from b and the last at 38° from c, 89° apart.", "Up to 11 eV, the mean ε₂, smoothed by 0.1 eV, has peaks of 4.3 at 5.3 eV, 3.8 at 6.3 eV and 3.4 at 7.2 eV.", "The remaining notes are on the crystal's structure and ground state.", "The crystal's relaxation moved far from the starting structure."]}, "run_times": {"this_property": ["HSE06 single point with band energies (10 atoms, 3×3×3 k-mesh, bands at 7 k-points): 13 s on 16 vCPUs (AMD EPYC).", "r²SCAN+rVV10 single point with independent-particle optics (10 atoms, 80 k-points, 92 bands, k·p interpolation between the k-points): 31 s on 16 vCPUs (Intel Xeon).", "r²SCAN+rVV10 single point with independent-particle optics (10 atoms, 80 k-points, 1 k-point for the optics, 22 empty bands): 13 s on 16 vCPUs (AMD EPYC).", "Together these used 15 vCPU-minutes."]}}